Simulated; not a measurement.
{"formula": "C9H13ClNO2P", "space_group": "P-1", "property": "refractive index and optical absorption", "method": {"name": "r²SCAN+rVV10 by independent particles, moved to HSE06's gap, without excitons, local fields, phonons or spin–orbit coupling", "program": "dft", "known_error": "In our tests on three crystals of molecules or rare-gas atoms the refractive index was 6 to 9% too high, partly because their relaxed cells are denser than the measured ones."}, "notes": ["Local fields, which are strong in a molecule or a molecular ion, would lower the index most along its bonds, and can halve the birefringence, though they hardly changed a carbonate's.", "The onsets rest on HSE06's gap, which is too narrow in such crystals, and leave out excitons, which lower a real edge and so take back much of that error, or reverse it. In our two tests, that gap lay 0.3 and 0.4 eV above the measured edge of absorption.", "Coordinates of k are in the reciprocal axes of the conventional cell.", "The remaining notes are on the crystal's structure and ground state.", "In a crystal of molecules, the gap in r²SCAN+rVV10 was typically 35 to 45% narrower than by G₀W₀ in our tests."], "structure": {"cell": {"a": 5.991, "b": 6.738, "c": 14.091, "alpha": 99.63, "beta": 97.42, "gamma": 104.73}, "sites": [["C", "2i", 0.0089, 0.2648, 0.1031], ["C", "2i", 0.1398, 0.343, 0.6385], ["C", "2i", 0.2226, 0.5272, 0.6055], ["C", "2i", 0.3015, 0.2575, 0.6833], ["C", "2i", 0.3807, 0.4679, 0.3387], ["C", "2i", 0.3746, 0.805, 0.8459], ["C", "2i", 0.4506, 0.1783, 0.4198], ["C", "2i", 0.4589, 0.6499, 0.3041], ["C", "2i", 0.4619, 0.6234, 0.6155], ["H", "2i", 0.0465, 0.7325, 0.3701], ["H", "2i", 0.0345, 0.4339, 0.1234], ["H", "2i", 0.0721, 0.7891, 0.9745], ["H", "2i", 0.0984, 0.5985, 0.5719], ["H", "2i", 0.1787, 0.2336, 0.1145], ["H", "2i", 0.1934, 0.3928, 0.328], ["H", "2i", 0.346, 0.0528, 0.3588], ["H", "2i", 0.3382, 0.7192, 0.2666], ["H", "2i", 0.3554, 0.638, 0.8224], ["H", "2i", 0.3391, 0.1996, 0.4741], ["H", "2i", 0.4043, 0.8722, 0.547], ["H", "2i", 0.4623, 0.8568, 0.9226], ["H", "2i", 0.4827, 0.8912, 0.8016], ["P", "2i", 0.1161, 0.0605, 0.8118], ["O", "2i", 0.1164, 0.9049, 0.1904], ["O", "2i", 0.2253, 0.0694, 0.7151], ["N", "2i", 0.1414, 0.8382, 0.8348], ["Cl", "2i", 0.3612, 0.2957, 0.9131]], "relaxed_in": "r²SCAN+rVV10", "starting_structure": "a measured one from the Crystallography Open Database"}, "values": {"refractive_index_at_long_wavelengths": 1.68, "electronic_permittivity": 2.81, "refractive_index_at_589_nm": 1.7, "refractive_index_at_589_nm_by_polarisation": {"at 35° from c": 1.57, "at 29° from a": 1.75, "at 37° from b": 1.79}, "birefringence_at_long_wavelengths": 0.201, "birefringence_at_589_nm": 0.224, "abbe_number": 33, "onset_of_direct_absorption_at_1_per_μm_eV": 5.41, "onset_above_band_gap_eV": 0.19, "onset_of_direct_absorption_at_10_per_μm_eV": 5.45, "direct_absorption_at_589_nm_per_μm": 0, "efficiency_of_an_ideal_solar_cell_0.5_μm_thick_by_direct_absorption_percent": 0.0}, "ground_state": {"method": "r²SCAN+rVV10", "program": "dft", "energy_above_hull_meV_per_atom": 168, "magnetic_order": "none"}, "notes_on_the_results": {"notes": ["Every transition is moved up by 0.82 eV, which makes the least direct gap 5.23 eV, as in HSE06. That is also its band gap, to within 0.02 eV.", "The transition across r²SCAN+rVV10's least direct gap, at a point near k = (0.17, 0, 0.33), is weak: its Kane energy 2|p|²/m is 0.01 eV, as a mean over polarisations. The first transition at that point whose mean Kane energy is 1 eV or more lies 0.25 eV higher.", "Some polarisation reaches 1 per μm at 5.24 eV, and at 5.53 eV all of them do, a spread of 0.29 eV. The first polarisation lies at 34° from b and the last at 40° from c, 88° apart. In between, the strongest absorption falls back to 0.79 per μm, at 5.38 eV.", "Up to 12 eV, the mean ε₂, smoothed by 0.1 eV, has 6 peaks, of which the lowest in energy and the most prominent are 3.9 at 5.6 eV, 3.1 at 6.0 eV, 3.4 at 6.4 eV and 1.4 at 8.8 eV."]}, "run_times": {"this_property": ["HSE06 single point with band energies (54 atoms, 12 k-points, bands at 8 k-points): 57 s on 16 vCPUs (Intel Xeon).", "r²SCAN+rVV10 single point with independent-particle optics (54 atoms, 36 k-points, 208 bands, k·p interpolation between the k-points): 77 s on 16 vCPUs (Intel Xeon).", "r²SCAN+rVV10 single point with independent-particle optics (54 atoms, 36 k-points, 1 k-point for the optics, 82 empty bands): 16 s on 16 vCPUs (AMD EPYC).", "Together these used 40 vCPU-minutes."]}}